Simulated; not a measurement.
{"formula": "ZnS", "space_group": "F-43m", "property": "a dopant's or impurity's charge states, levels and formation energy", "of": {"defect": "interstitial H"}, "series": ["Guests between the atoms in ZnS (F-43m)", "H between the atoms in different crystals"], "results": {"r²SCAN": {"method": {"name": "r²SCAN supercell at one k-point, searched from several starting structures in PBEsol, corrected for its size, and set against HSE06's band edges, with the energies of the states that are stable or nearly so from a larger supercell of 128 atoms", "program": "VASP 6.6.1 for the supercells and the alignment of the band edges, and our DFT code for the host's permittivities, gap in HSE06 and competing phases, with our own scripts for the search, the relaxations and the size correction", "known_error": "As it's run here, 10 levels of interstitial hydrogen were 0.07 eV from measured ones on average, or 25% of their mean depth, and mostly too deep. The tests of the method as it's run here weren't blind: the calculation, and our rules for which values count, were refined after results on those cases had been seen, though nothing was fitted to them. With earlier builds and no larger supercell, a blind test passed our mark on hydrogen in eight semiconductors, whose depths were 0.07 eV from measured ones on average (17% of the mean depth). In wide gaps hydrogen came out deep where a shallow state is also seen. Formation energies were checked only for 8 interstitial 3d metals in Si, and were 0.43 eV (16%) from measured ones on average, and mostly too low.", "formation_energies": "They are VASP's, all raised by 0.01 eV, which is our DFT code's difference from it on single points at a charge of +1, each with its own elements. That is because VASP's PAW files here are lighter."}, "values": {"host_band_gap_in_HSE06_eV": 3.38, "stable_charges": [1, -1], "transition_levels": [{"charges": "+1/-1", "above_valence_band_eV": 2.15, "below_conduction_band_eV": 1.22}], "formation_energy_with_fermi_level_at_valence_band_top_eV": {"+1": 0.45, "0": 3.04, "-1": 4.76}, "formation_energy_with_fermi_level_in_mid_gap_eV": 2.14, "growth_for_these_energies": {"favours_the_defect": "most", "chemical_potentials_from_elements_at_0_K_eV": {"H": -0.71}, "in_equilibrium_with": ["H₂ gas at 1000 K and 1 bar"]}}, "bader_charges": {"method": "Bader's partition of r²SCAN's density in our DFT code, on VASP's structures and spins, in units of e. They are usually much smaller than formal charges.", "by_the_cell's_charge": {"+1": {"guest": -0.05, "nearest_neighbours": [{"element": "S", "count": 1, "mean_charge": -0.46, "in_the_perfect_crystal": -0.97}]}, "−1": {"guest": -0.52, "nearest_neighbours": [{"element": "Zn", "count": 2, "mean_charge": 0.98, "in_the_perfect_crystal": 0.97}]}}}, "second_code": {"method": "Our DFT code repeated the stable states in r²SCAN as single points on VASP's structures and spins, with its own PAW files and its own energies of the elements. It then searched each for a lower electronic state, with the spin free and the atoms held. The structures, the band edges, any change in a larger supercell and any hydrogen-like estimate are taken from the first calculation, so those aren't checked.", "levels_above_valence_band": {"(+1/−1)": {"VASP_eV": 2.15, "dft_eV": 2.15, "difference_as_percent_of_the_gap": -0.1}}, "formation_energy_from_the_elements_in_mid_gap": {"VASP_eV": 1.42, "dft_eV": 1.43, "difference_as_percent": 0.8}, "search_by_charge": {"+1": "It found no state more than 0.05 eV lower.", "−1": "It found no state more than 0.05 eV lower."}}, "g0w0": {"method": "Our DFT code ran G₀W₀ from r²SCAN, without spin–orbit coupling, on the host's own cell, with a k-mesh of 4×4×4, and on the defect's closed shells, with the supercell's 54 sites and one k-point. A closed shell's quasiparticle gives the level with the atoms held, and our own code corrects that for the cell's size, taking its charge as a point. VASP's energy of the relaxation that follows is added where an electron leaves, and subtracted where one arrives. A level that takes several electrons at once is the mean of its steps. These levels weren't converged in the cell's size or checked against measurements, and a d or f level can depend strongly on the functional from which G₀W₀ starts.", "host's_gap_eV": 3.77, "levels": {"(+1/−1)": {"r²SCAN's_level_as_percent_of_HSE06's_gap": 64, "doubt": "Our DFT code warned of this quasiparticle, or it mixes several of r²SCAN's orbitals.", "G₀W₀'s_level_above_its_valence_band_eV": 2.42, "as_percent_of_its_gap": 64, "steps": [{"from_charge": 1, "to_charge": 0, "G₀W₀'s_level_with_the_atoms_held_eV": 4.2, "r²SCAN's_relaxation_energy_eV": 1.25, "change_in_a_larger_supercell_eV": 0.02}, {"from_charge": -1, "to_charge": 0, "G₀W₀'s_level_with_the_atoms_held_eV": 1.17, "r²SCAN's_relaxation_energy_eV": 0.73, "change_in_a_larger_supercell_eV": -0.02}]}}}}, "HSE06": {"method": {"name": "HSE06 supercell at one k-point, with the atoms relaxed from where r²SCAN left them after a search in PBEsol, and corrected for its size, with r²SCAN's changes of energy in a larger supercell of 128 atoms", "program": "Our DFT code, after the semilocal runs in VASP 6.6.1, with our own scripts for the search, the relaxations and the size correction", "known_error": "As it's run here, 10 levels of interstitial hydrogen were 0.06 eV from measured ones on average, or 23% of their mean depth. The tests of the method as it's run here weren't blind: the calculation, and our rules for which values count, were refined after results on those cases had been seen, though nothing was fitted to them. With an earlier build of VASP, no larger supercell and the atoms held, a blind test passed our mark on hydrogen in eight semiconductors, whose depths were 0.09 eV from measured ones on average (20% of the mean depth). In wide gaps hydrogen came out deep where a shallow state is also seen."}, "values": {"host_band_gap_eV": 3.38, "stable_charges": [1, -1], "transition_levels": [{"charges": "+1/-1", "above_valence_band_eV": 2.2, "below_conduction_band_eV": 1.17}]}}, "DD-RSH-CAM": {"method": {"name": "DD-RSH-CAM supercell at one k-point, with the atoms relaxed from where r²SCAN left them after a search in PBEsol, and corrected for its size, with r²SCAN's changes of energy in a larger supercell of 128 atoms", "program": "Our DFT code, after the semilocal runs in VASP 6.6.1, with our own scripts for the search, the relaxations and the size correction", "known_error": "As it's run here, 10 levels of interstitial hydrogen were 0.18 eV from measured ones on average, or 67% of their mean depth, and mostly too deep. We count that as a miss. The tests of the method as it's run here weren't blind: the calculation, and our rules for which values count, were refined after results on those cases had been seen, though nothing was fitted to them. With an earlier build of VASP, no larger supercell and the atoms held, a blind test passed our mark on hydrogen in eight semiconductors, whose depths were 0.13 eV from measured ones on average (29% of the mean depth). In wide gaps hydrogen came out deep where a shallow state is also seen."}, "values": {"host_band_gap_eV": 4.09, "stable_charges": [1, -1], "transition_levels": [{"charges": "+1/-1", "above_valence_band_eV": 2.6, "below_conduction_band_eV": 1.49}]}}}, "formation_energy_from_the_elements_in_mid_gap": {"about": "The guest comes from its element at 0 K, and any atom that it replaces returns to its own, so no compound limits their chemical potentials. The Fermi level is in the middle of HSE06's gap, and each method has its own lowest charge there. The elements have r²SCAN's structures and magnetic orders in each method, but for weak moments and moves worth under 0.05 eV, and any change that r²SCAN found in a larger supercell is added in each. Unless it's noted otherwise, the r²SCAN and rev-vdW-DF2 values are VASP's, shifted by our DFT code's difference from it on single points in r²SCAN. The HSE06 value comes from the same code and supercells as its levels, with no dispersion forces. The rev-vdW-DF2 value comes from single points in VASP on r²SCAN's structures and spins, at each charge within 0.5 eV of the lowest in r²SCAN. HSE06's and rev-vdW-DF2's formation energies haven't been checked against measurements.", "r²SCAN": {"program": "VASP, shifted towards our DFT code", "charge": 1, "energy_eV": 1.43}, "HSE06": {"program": "our DFT code", "charge": 1, "energy_eV": 1.43, "by_charge_with_fermi_level_at_valence_band_top_eV": {"+1": -0.26, "−1": 4.15}}, "rev-vdW-DF2": {"program": "VASP, shifted towards our DFT code", "charge": 1, "energy_eV": 1.46}, "agreement": {"on_the_sign": "they agree", "spread_eV": 0.03, "spread_as_percent_of_the_mean_size": 2}}, "explaining_quantities": {"about": "These are for the first supercell, and the charges that came out stable, except those whose energy is only an estimate. Each functional relaxes from the last one's structure, and stops once it's predicted to gain under 8 meV more (16 in r²SCAN, after its first step), so distances may be a few hundredths of an Å off its own minimum, or still the last one's. One k-point can split bonds that should be equal, by as much as 6% for a soft centre in a narrow gap, and so a splitting of that size doesn't show a real distortion. A guest's move off its site may be false too. Orbitals are Kohn–Sham ones at the supercell's one k-point, which misses the band edges, and count from that functional's own valence-band top with no correction for the cell's charge, so they aren't transition levels. The nearest atoms needn't all be bonded.", "host_band_edges_on_r²SCAN's_structure_with_the_mean_potentials_aligned": {"r²SCAN": {"valence_band_top_eV": 0.0, "conduction_band_bottom_eV": 2.7}, "HSE06": {"valence_band_top_eV": -0.45, "conduction_band_bottom_eV": 2.92}}, "host_static_permittivity_in_r²SCAN_principal_values": [8.5, 8.5, 8.5], "r²SCAN": {"moments_and_shares": "within VASP's atomic spheres", "by_charge": {"+1": {"nearest_atoms_Å": {"S": [1.35], "Zn": [2.06, 2.92, 2.94]}, "largest_move_of_a_host_atom_Å": 0.72, "the_cell's_moment_μB": 0, "highest_filled_orbital": {"eV": -0.15, "percent_on_the_guest": 0}, "lowest_empty_orbital": {"eV": 3.4, "percent_on_the_guest": 6}}, "-1": {"no_atom_moved_in_this_functional": true, "nearest_atoms_Å": {"Zn": [1.81, 1.82, 2.23, 2.46]}, "largest_move_of_a_host_atom_Å": 0.46, "the_cell's_moment_μB": 0, "highest_filled_orbital": {"eV": 0.73, "percent_on_the_guest": 24}, "lowest_empty_orbital": {"eV": 3.68, "percent_on_the_guest": 0}}}}, "HSE06": {"moments_and_shares": "Hirshfeld's and Voronoi's, in our DFT code", "by_charge": {"+1": {"nearest_atoms_Å": {"S": [1.34], "Zn": [2.09, 2.91, 2.93]}, "largest_move_of_a_host_atom_Å": 0.73, "the_cell's_moment_μB": 0, "highest_filled_orbital": {"eV": -0.19, "percent_on_the_guest": 0}, "lowest_empty_orbital": {"eV": 4.16, "percent_on_the_guest": 2}}, "-1": {"no_atom_moved_in_this_functional": true, "nearest_atoms_Å": {"Zn": [1.81, 1.82, 2.23, 2.46]}, "largest_move_of_a_host_atom_Å": 0.46, "the_cell's_moment_μB": 0, "highest_filled_orbital": {"eV": 0.75, "percent_on_the_guest": 33}, "lowest_empty_orbital": {"eV": 4.4, "percent_on_the_guest": 0}}}}, "DD-RSH-CAM": {"moments_and_shares": "Hirshfeld's and Voronoi's, in our DFT code", "by_charge": {"+1": {"nearest_atoms_Å": {"S": [1.34], "Zn": [2.09, 2.9, 2.92]}, "largest_move_of_a_host_atom_Å": 0.74, "the_cell's_moment_μB": 0, "highest_filled_orbital": {"eV": -0.2, "percent_on_the_guest": 0}, "lowest_empty_orbital": {"eV": 4.9, "percent_on_the_guest": 0}}, "-1": {"nearest_atoms_Å": {"Zn": [1.84, 1.84, 2.2, 2.42]}, "largest_move_of_a_host_atom_Å": 0.46, "the_cell's_moment_μB": 0, "highest_filled_orbital": {"eV": 0.77, "percent_on_the_guest": 35}, "lowest_empty_orbital": {"eV": 5.15, "percent_on_the_guest": 0}}}}}, "structure": {"host": {"relaxed_in": "r²SCAN", "relaxed_by": "our DFT code", "cell": {"a": 5.39}, "sites": [["Zn", "4a", 0, 0, 0], ["S", "4c", 0.25, 0.25, 0.25]], "starting_structure": "a measured one from the Crystallography Open Database"}, "defect_in_r²SCAN": {"supercell_vectors_Å": [[-8.085, 0.0, 8.085], [0.0, 8.085, 8.085], [-8.085, 8.085, 0.0]], "the_16_nearest_atoms_from_the_guest_by_charge_Å": {"+1": [["S", 0.86, 0.63, 0.84], ["Zn", -1.08, -1.35, -1.11], ["Zn", -0.75, 1.89, 2.1], ["Zn", 2.12, 1.88, -0.77], ["S", -2.05, 0.43, -2.08], ["Zn", 2.09, -1.02, 2.06], ["S", -2.05, -2.31, 0.67], ["S", 0.7, -2.31, -2.07], ["S", -2.03, 3.11, 0.64], ["S", 0.66, 3.11, -2.05], ["Zn", -3.39, 1.77, -0.68], ["Zn", -0.65, 1.77, -3.42], ["S", -2.02, 0.41, 3.34], ["S", 3.37, 0.41, -2.05], ["Zn", -3.39, -0.89, 1.99], ["Zn", 2.02, -0.89, -3.42]], "-1": [["Zn", -1.05, 1.0, -1.09], ["Zn", 1.1, 1.0, 1.05], ["Zn", -1.24, -1.36, 1.25], ["Zn", 1.4, -1.47, -1.39], ["S", -2.78, -0.12, 0.02], ["S", 0.03, 2.78, -0.02], ["S", -0.02, -0.12, 2.78], ["S", 0.09, -0.14, -2.8], ["S", 2.8, -0.14, -0.08], ["S", 0.05, -2.83, -0.04], ["Zn", -1.34, 4.0, 1.34], ["S", -2.57, 2.48, -2.64], ["Zn", -4.05, 1.27, 1.34], ["Zn", -1.34, 1.27, 4.06], ["Zn", 1.4, 4.0, -1.39], ["S", 2.66, 2.48, 2.59]]}}}, "notes": {"on all the methods": ["Charges from +1 to −1 were calculated, in a supercell of 54 atoms whose images lie 11.4 Å apart. There, at one mean-value k-point, away from Γ, VASP relaxed 85 defect structures with PBEsol, and then, with r²SCAN, the best at each charge that the defect held. A relaxation stops, often at its first step in the second functional, once it is predicted to gain under 4 meV more in the first or 8 meV in the second (16 after its first step), and that gain is counted. One that runs out of steps may have up to 50 meV left. The size correction (after Kumagai and Oba) uses a static permittivity of 8.5. Of the structures in PBEsol, 64 began from random places, at charges of +1, 0 and −1. An earlier best structure at each such charge was also relaxed further in PBEsol, towards a tolerance of 0.2 meV. Where PBEsol left other forms near the best there, the lowest few were relaxed in r²SCAN too. Last, six in PBEsol began from the best structure of a nearby charge. That stage found no clearly lower state that is counted. Since the first supercell's size can decide between close structures, one more of them, at a charge of −1, was relaxed in r²SCAN in a larger one too. No clearly lower state came of that.", "Only the nearest neighbours are listed, so longer bonds may be left out.", "Every value leaves out spin–orbit coupling, which in r²SCAN narrows the host's gap by 0.02 eV (1%).", "The host was relaxed with its symmetry kept. On a coarser k-mesh that both codes took, VASP's gap with the supercell's PAW files differs from our DFT code's in HSE06 by −0.023 eV (−0.7%), and in DD-RSH-CAM by −0.018 eV (−0.4%).", "DD-RSH-CAM's share of exact exchange comes from the electronic permittivity in r²SCAN, and wasn't made self-consistent. Fitted to the screening in the random-phase approximation on r²SCAN's bands, its inverse range is 1.30 Å⁻¹.", "The search can still miss a lower structure. In 91 settled defects of a random sample, twelve further random starting structures at each charge that they held lowered the least energy at some Fermi level by over 0.1 eV in 11, in r²SCAN's first supercell. The median of those falls was 0.4 eV (17% of the gap), and the largest 1.9 eV. Counting unstable charges too, 27 of 424 states fell by over 0.1 eV. This record's search had one more round than was tested there, and how often that still misses a structure wasn't measured.", "To scale any error here, 0.1 eV is 3% of this crystal's gap in HSE06. The tests and other runs of ours that the methods' notes cite mostly used earlier builds of the programs."], "on r²SCAN": ["Aligned by the mean electrostatic potential, HSE06's valence-band top lies 0.45 eV below r²SCAN's, and its conduction-band bottom 0.22 eV above r²SCAN's, whose gap is 2.70 eV with the supercell's settings. Unless it is said below, a deep level stays put while those edges move, so its depth changes by that edge's shift.", "With r²SCAN, VASP also relaxed the states that are stable or nearly so in a larger supercell, of 128 atoms whose images lie 15.2 Å apart, and corrected them likewise. That changed their energies by −0.03 eV at +1, −0.01 eV at 0 and −0.03 eV at −1. The results include those changes, while the structures and the relaxation that follows a capture are the first cell's. Any other charge takes the change of the nearest one that was repeated. Counting from the valence-band top, the first cell alone gave (+1/−1) at 2.15 eV.", "The level (+1/−1) takes more than one electron at once (negative U), and there the charge 0 lies 0.44 eV higher.", "At a charge of +1, it has 1 S at 1.35 Å, and one Zn atom has moved 0.7 Å away from it. At a charge of −1, it has 2 Zn at 1.82 Å.", "The atoms then move, by 5.2 amu^½ Å in mass-weighted distance, and give 0.73 eV to phonons, so the emission peaks at 0.99 eV. Of that relaxation, 0.13 eV is the correction for the cell's size, mostly for the ions' polarisation beyond it. The motion and its forces are only those within the cell. By the forces that set off that motion, the phonons' mean energy is 20 meV, and so the Huang–Rhys factor is 36. That makes the band 0.29 eV wide at half its height in the cold, and 0.47 eV at 300 K. The two states' parabolas cross 0.34 eV up, which is the classical barrier to capture without light. Any error in HSE06's gap passes into these energies. That isn't among the levels above, since the state at a charge of 0 misses being stable by 0.44 eV where it comes nearest. In that state, with one unpaired electron and 52% of the atoms' spin on one H, it has 4 Zn at 2.12 to 2.52 Å and 1 S at 2.50 Å. Stiff modes rule the phonons' mean energy, so the Huang–Rhys factor is a lower bound. In our tests of an earlier version of this method in GaN, emission peaks were 0.15 to 0.9 eV too low, or 4 to 26% of its gap.", "H₂ is taken as no richer than at 1000 K and 1 bar, and all else is at 0 K. ", "HSE06 often makes so wide a gap too narrow, by a few tenths of an eV or, in the widest, by over 2 eV, so levels may lie further from one edge or both than is given, and one just inside the true gap may be missed. The edges' error also passes into the formation energies of charged states, and of those with a shallow or localised carrier.", "The chemical potentials rest on energies at 0 K in r²SCAN, by our DFT code, of the elements, the host and any competing phases, each relaxed within its symmetry and searched for lower magnetic states in small cells. Those phases were picked from lists of known and predicted crystals by earlier calculations and learned potentials' estimates, so one may have been missed. Unmeasured cells that seem to be only the host with a little of the guest weren't counted."], "on HSE06": ["Our DFT code then relaxed the perfect cell and three of the defect's structures in HSE06, on the same lattice. The perfect cell's atoms hardly moved. The valence-band top is the perfect cell's highest level, moved by HSE06's step from its k-point to the true top, and the gap of 3.4 eV is HSE06's by our DFT code.", "At each structure's end our DFT code searched for a lower electronic state, with the net spin free. The atoms were held in that search, so it can miss a state that is lower only once they have moved. For the states that count it found none more than 0.03 eV lower.", "With r²SCAN, VASP also relaxed the states that are stable or nearly so in a larger supercell, of 128 atoms whose images lie 15.2 Å apart, and corrected them likewise. That changed their energies by −0.03 eV at +1, −0.01 eV at 0 and −0.03 eV at −1. HSE06 wasn't run in that cell, and its energies at those charges are given the same changes. Any other charge takes the change of the nearest one that was repeated.", "As the Fermi level rises through the gap, the defect's charge goes from +1 to −1. (+1/−1) lies 2.20 eV above the valence-band top and 1.17 eV below the conduction-band bottom. It takes more than one electron at once (negative U), and there the charge 0 lies 0.49 eV higher.", "Counting from the valence-band top, the study from r²SCAN's energies, in the same gap, has (+1/−1) at 2.15 eV.", "At a charge of +1, it has 1 S at 1.34 Å, and one Zn atom has moved 0.7 Å away from it. At a charge of −1, it has 2 Zn at 1.82 Å.", "The defect's own relaxation in HSE06 gained 0.00 eV at +1, 0.02 eV at 0 and 0.00 eV at −1.", "From H₂ gas at 1000 K and 1 bar, whatever else that would form, H⁺ costs 0.45 eV with the Fermi level at the valence-band top.", "The following capture's numbers are only for information, and aren't settled, since one of its two states isn't counted as stable. The atoms then move, by 5.6 amu^½ Å in mass-weighted distance, and give 0.88 eV to phonons, so the emission peaks at 0.83 eV. Of that relaxation, 0.13 eV is the correction for the cell's size, mostly for the ions' polarisation beyond it. The motion and its forces are only those within the cell. By the forces that set off that motion, the phonons' mean energy is 22 meV, and so the Huang–Rhys factor is 41. That makes the band 0.33 eV wide at half its height in the cold, and 0.52 eV at 300 K. The two states' parabolas cross 0.19 eV up, which is the classical barrier to capture without light. Any error in HSE06's gap passes into these energies. That isn't among the levels above, since the state at a charge of 0 misses being stable by 0.49 eV where it comes nearest. In that state, with one unpaired electron and 47% of the atoms' spin on one H, it has 4 Zn at 2.23 to 2.41 Å and 5 S at 2.59 to 2.72 Å.", "HSE06 often makes so wide a gap too narrow, by a few tenths of an eV or, in the widest, by over 2 eV, so levels may lie further from one edge or both than is given, and one just inside the true gap may be missed."], "on DD-RSH-CAM": ["Our DFT code then relaxed the perfect cell and three of the defect's structures in DD-RSH-CAM, on the same lattice. The perfect cell's atoms hardly moved. The valence-band top is the perfect cell's highest level, moved by DD-RSH-CAM's step from its k-point to the true top, and the gap of 4.1 eV is DD-RSH-CAM's by our DFT code. DD-RSH-CAM's share of exact exchange falls from 100% at short range to 18% at long range, which is the inverse of the crystal's electronic permittivity, and is half way between at 0.4 Å.", "At each structure's end our DFT code searched for a lower electronic state, with the net spin free. The atoms were held in that search, so it can miss a state that is lower only once they have moved. For the states that count it found none more than 0.03 eV lower.", "With r²SCAN, VASP also relaxed the states that are stable or nearly so in a larger supercell, of 128 atoms whose images lie 15.2 Å apart, and corrected them likewise. That changed their energies by −0.03 eV at +1, −0.01 eV at 0 and −0.03 eV at −1. DD-RSH-CAM wasn't run in that cell, and its energies at those charges are given the same changes. Any other charge takes the change of the nearest one that was repeated.", "As the Fermi level rises through the gap, the defect's charge goes from +1 to −1. (+1/−1) lies 2.60 eV above the valence-band top and 1.49 eV below the conduction-band bottom. It takes more than one electron at once (negative U), and there the charge 0 lies 0.46 eV higher.", "Counting from the valence-band top, the study from r²SCAN's energies, in HSE06's gap of 3.4 eV, has (+1/−1) at 2.15 eV. That puts (+1/−1) 1.22 eV below HSE06's conduction-band bottom.", "At a charge of +1, it has 1 S at 1.34 Å, and one Zn atom has moved 0.7 Å away from it. At a charge of −1, it has 3 Zn at 1.84 to 2.20 Å.", "The defect's own relaxation in DD-RSH-CAM gained 0.01 eV at +1, 0.03 eV at 0 and 0.01 eV at −1.", "From H₂ gas at 1000 K and 1 bar, whatever else that would form, H⁺ costs 0.09 eV with the Fermi level at the valence-band top.", "The following capture's numbers are only for information, and aren't settled, since one of its two states isn't counted as stable. At a charge of −1 the defect can capture a hole from the valence-band top, which frees 2.14 eV. The atoms then move, by 6.1 amu^½ Å in mass-weighted distance, and give 1.03 eV to phonons, so the emission peaks at 1.11 eV. Of that relaxation, 0.13 eV is the correction for the cell's size, mostly for the ions' polarisation beyond it. The motion and its forces are only those within the cell. By the forces that set off that motion, the phonons' mean energy is 24 meV, and so the Huang–Rhys factor is 44. That makes the band 0.37 eV wide at half its height in the cold, and 0.56 eV at 300 K. The two states' parabolas cross 0.30 eV up, which is the classical barrier to capture without light. Any error in DD-RSH-CAM's gap passes into these energies. This capture is at the level (0/−1), 2.14 eV above the valence-band top and 1.96 eV below the conduction-band bottom. That isn't among the levels above, since the state at a charge of 0 misses being stable by 0.46 eV where it comes nearest. In that state, with one unpaired electron and 50% of the atoms' spin on one H, it has 4 Zn at 2.29 to 2.37 Å and 6 S at 2.65 to 2.78 Å."]}, "run_times": ["HSE06 single point, with a search for lower states, in our DFT code, 2 runs (54 to 55 atoms): 170 to 748 s each on 8 vCPUs (AMD EPYC, Intel Xeon).", "HSE06 relaxation, with a search for lower states, in our DFT code, 4 runs (54 to 55 atoms): 121 to 617 s each on 8 vCPUs (AMD EPYC, Intel Xeon).", "HSE06 band edges of the host in our DFT code (2 atoms): 7 s on 16 vCPUs (AMD EPYC).", "DD-RSH-CAM single point, with a search for lower states, in our DFT code, 2 runs (54 to 55 atoms): 321 to 656 s each on 8 vCPUs (AMD EPYC, Intel Xeon).", "DD-RSH-CAM relaxation, with a search for lower states, in our DFT code, 4 runs (54 to 55 atoms): 163 to 980 s each on 8 vCPUs (AMD EPYC, Intel Xeon).", "DD-RSH-CAM band edges of the host in our DFT code (2 atoms): 10 s on 16 vCPUs (AMD EPYC).", "HSE06 single point of a reference in our DFT code (2 atoms): 5 s on 8 vCPUs (AMD EPYC).", "DD-RSH-CAM single point of a reference in our DFT code (2 atoms): 11 s on 8 vCPUs (Intel Xeon).", "r²SCAN single point, with a search for lower states, in our DFT code, 3 runs (54 to 55 atoms): 51 to 87 s each on 8 vCPUs (AMD EPYC, Intel Xeon).", "r²SCAN single point of a reference in our DFT code (2 atoms): 4 s on 8 vCPUs (AMD EPYC).", "G₀W₀ of the host in our DFT code (2 atoms): 6 s on 16 vCPUs (AMD EPYC).", "G₀W₀ of a doped supercell in our DFT code, 2 runs (55 atoms): 97 to 366 s each on 16 vCPUs (Intel Xeon)."]}